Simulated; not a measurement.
{"formula": "MnIrPdAl", "space_group": "I-4m2", "property": "optical response and colour of a metal", "method": {"name": "r²SCAN", "program": "dft", "known_error": "In our tests on 21 metals, its reflectance near 633 nm missed the measured one by 4 percentage points in the median, but by 19 to 28 in copper, TiN and AuAl₂, and in an earlier test by 38 in VN."}, "notes": ["The spectrum is that of independent particles, without local fields or spin–orbit coupling. The free electrons' damping isn't calculated, but taken as 0.1 eV. The transitions between bands are smeared by 0.1 eV, and their lifetimes, which would smooth peaks and dips, are left out.", "A reflectance is a flat surface's at normal incidence, and the colour is that of its mirror reflection in daylight. They and ε are means over polarisations. The film is free-standing and has that mean ε, and the sunlight is AM1.5G. The sphere is far smaller than the wavelength, and a value for a range is a mean over photon energy.", "These are the figures of the magnetic order that is given, and can change much with that order. The plasma energy and colour can be far off if the moments are false.", "The lowest plasmon is taken as the first energy at which ε₁ rises through zero with an ε₂ under 2, or under 5 if that zero is sharp. The strongest peak of energy loss can lie far higher. Over 8 eV ε₁ often grazes zero, so the plasmon can be many eV wide, and another zero could have counted. Its energy hasn't been tested against measurement.", "The remaining notes are on the crystal's structure and ground state.", "r²SCAN can give a metal moments that are too large, or that the real one lacks, and can choose the wrong order."], "caution": "The crystal's structure or ground state is in some doubt; see the notes after the results.", "structure": {"cell": {"a": 4.14, "c": 6.56}, "sites": [["Mn", "2a", 0, 0, 0], ["Ir", "2c", 0, 0.5, 0.25], ["Pd", "2d", 0, 0.5, 0.75], ["Al", "2b", 0, 0, 0.5]], "relaxed_in": "r²SCAN", "starting_structure": "a calculated one from the Alexandria database"}, "values": {"unscreened_plasma_energy_of_free_electrons_eV": 3.19, "least_unscreened_plasma_energy_over_polarisations_eV": 2.88, "polarisation_of_plasmon_and_onset": "along c", "lowest_plasmon_eV": 17.34, "interband_onset_eV": null, "reflectance_percent": {"450 nm": 57, "550 nm": 59, "633 nm": 60, "650 nm": 60}, "permittivity_at_633_nm": {"ε1": -0.87, "ε2": 30}, "interband_ε2": {"0.5 eV": 8.6, "0.75 eV": 28, "1 eV": 41, "1.25 eV": 49, "1.5 eV": 37, "2 eV": 29, "3 eV": 14, "5 eV": 7.5}, "plasmonic_quality_−ε1/ε2_at_633_nm": 0.03, "colour_CIELAB": {"L*": 81, "a*": 0, "b*": 2, "C*": 2}, "sunlight_absorbed_by_an_opaque_piece_percent": 41, "daylight_through_a_10_nm_film_percent": 18, "width_of_hyperbolic_range_eV": 0.0, "absorption_of_a_small_sphere_in_water_um2_per_um3": {"400 to 700 nm": 13, "700 to 1350 nm": 3.3}, "mean_interband_ε2_from_800_to_2500_nm": 35}, "ground_state": {"method": "r²SCAN", "program": "dft", "energy_above_hull_meV_per_atom": 44, "magnetic_order": "antiferromagnetic"}, "notes_on_the_results": {"notes": ["The free electrons' plasma energy is 3.19 eV (2.9 across c and 3.7 along c). The plasmon is given for light polarised along c, where the crystal conducts best. That polarisation's ε₁ first rises through zero at 0.52 eV, but with an ε₂ of 14 that is too damped to count as a plasmon. The lowest zero that is sharp, or has little loss, is the plasmon at 17.34 eV.", "Up to 8 eV, the mean ε₂ of the transitions between bands has a local peak of 49 at 1.2 eV. For light polarised along c, the ε₂ of the transitions between bands is already over 1 at 0.3 eV, the lowest energy that is looked at, so no onset is given. A clear window, in which it stays under 1 just above the plasmon, is looked for only where the plasmon lies under 5 eV.", "At 633 nm, by axis, ε is 0.98 + 27i across c and −4.6 + 36i along c. Depending on the polarisation, it reflects 58% across c and 65% along c, a contrast of 7 points.", "The absorption of a small sphere of it in water has no strong, clear peak between 0.5 and 5 eV, but rises to 63 μm² per μm³ by 5 eV. The sphere's plasmon needs ε₁ near −3.5 and a small ε₂.", "From 1.47 eV to 2.29 eV, ε₁ is negative for one polarisation and positive for another, and that is the widest of several such stretches. But to count as hyperbolic it has to be larger in size than ε₂ in both, and no such range is 0.05 eV wide. Within that stretch it comes nearest at 1.68 eV, where ε is 7.2 + 29i across c and −5.5 + 40i along c.", "The remaining notes are on the crystal's structure and ground state.", "The crystal's relaxation began in space group F-43m with 4 atoms in the primitive cell, and didn't keep that symmetry.", "Against the structure on which the magnetic orders were first compared, the lowest one's relaxation strains the crystal by up to 7.5%."]}, "run_times": {"this_property": ["r²SCAN single point with independent-particle optics (8 atoms, 720 k-points, 180-point k-mesh for the optics, 121 bands, k·p interpolation between the k-points, spin-polarised): 89 s on 4 vCPUs (AMD EPYC)."]}}